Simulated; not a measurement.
{"formula": "Y2Cu3Ga4Al", "space_group": "P-4m2", "property": "surface energy and work function", "of": {"face": "(1 1 2)", "termination": "CuGa, with Y2CuGa2Al at 0.56 Å beneath it as cut"}, "method": {"name": "r²SCAN on a slab", "program": "dft", "known_error": "In our r²SCAN tests, work functions were 0.2 eV too low on average and up to 0.7 (37 faces of 16 crystals), and five elements' mean surface energies within 21% of measurement; compounds' are untested."}, "notes": ["The surface stress is rough: in our test on one face of a metal, it went from 0.8 to 1.9 N/m with the mesh and the thickness.", "The cut breaks 11.7 Y–Ga (3.09 to 3.26 Å), 8.8 Cu–Ga (2.45 to 2.53 Å), 8.8 Y–Cu (3.09 to 3.36 Å), 2.9 Cu–Al (2.86 Å), 2.9 Ga–Al (2.53 Å), 2.9 Ga–Ga (2.86 Å) and 2.9 Y–Al (3.36 Å) bonds per nm², for the two new faces together.", "The slab is bare and stoichiometric. A learned potential (PET-OMat) chose its cut and starting positions, from which r²SCAN relaxed it. A reconstruction may have been missed, and no other thickness was tried."], "structure": {"cell": {"a": 4.045, "c": 10.488}, "sites": [["Y", "2g", 0, 0.5, 0.256], ["Cu", "1a", 0, 0, 0], ["Cu", "2g", 0, 0.5, 0.6316], ["Ga", "1c", 0.5, 0.5, 0.5], ["Ga", "1d", 0, 0, 0.5], ["Ga", "2g", 0, 0.5, 0.8553], ["Al", "1b", 0.5, 0.5, 0]], "relaxed_in": "r²SCAN", "starting_structure": "a calculated one from the Alexandria database", "slab": {"atoms": 50, "thickness_A": 12.6, "surface_cell": {"a": 5.72, "b": 11.95, "gamma": 90.0}}}, "values": {"surface_energy_J_per_m2": 1.29, "work_function_eV": 4.06, "tensile_surface_stress_averaged_over_directions_N_per_m": 1.4, "outer_atoms_move_out_from_slab_middle_A": {"Ga": -0.06, "Cu": -0.23}}, "ground_state": {"method": "r²SCAN", "program": "dft", "energy_above_hull_meV_per_atom": 16, "magnetic_order": "none"}, "run_times": {"this_property": ["The learned potential PET-OMat, first guess at the structure, which DFT may not use (10 atoms): 12 s on 4 vCPUs (AMD EPYC).", "The learned potential PET-OMat, screening and relaxations of candidate slabs, 3 runs (at most 112 atoms): from 21 s (1 face) to 2.9 min (13 faces) on 16 vCPUs (Intel Xeon), summing to 3.5 min.", "r²SCAN relaxation in a fixed cell, 3 runs (cell with vacuum): from 14 s (10 atoms, 81 k-points, 4 steps) to 2.1 min (50 atoms, 28 k-points, 5 steps) on 16 vCPUs, summing to 2.7 min.", "r²SCAN single point, 5 runs: from 8 s (10 atoms, 1,372 k-points) to 64 s (50 atoms, 50 k-points, cell with vacuum) on 16 vCPUs (AMD EPYC), summing to 2.4 min.", "r²SCAN single point (10 atoms, 196 k-points, cell with vacuum): 29 s on 4 vCPUs (AMD EPYC).", "Together these used 2.4 vCPU-hours.", "These runs were for 3 cuts of its faces together."]}}